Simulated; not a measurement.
{"formula": "SrWON2", "space_group": "Pca2_1", "property": "lattice thermal conductivity", "of": {"temperature_K": 600}, "method": {"name": "the phonons' Boltzmann equation with three-phonon, four-phonon and isotope scattering, and wave-like tunnelling between branches, on forces from r²SCAN", "program": "The DFT code, phono3py 4.13 and FourPhonon 1.3, with our own scripts for the force constants", "known_error": "In our test of r²SCAN near 300 K on 44 crystals that are bonded in three dimensions, it lay typically 13% above single crystals' measured values and 50% above polycrystals', and one in ten was off by a factor of 2."}, "notes": ["The crystal is taken as perfectly ordered, and any mixing of its elements on one kind of site, as in a solid solution, would usually lower the conductivity, and greatly if their masses differ widely.", "The conductivity is a mean over directions, for the perfect lattice as it is at 0 K, whether or not that survives to this temperature.", "The force constants were fitted to the forces in 70 randomly displaced supercells, with Born charges found by perturbation theory with r²SCAN.", "The strongest bonds set the cubic forces' share, which says little of a loosely held atom.", "The carriers' medians are weighted by the heat that each mode carries, and that of the free path needn't be the product of the other two. These medians follow whichever modes still carry the heat, so more scattering can raise them.", "Branches are counted from the lowest at each wavevector.", "The phonons' mesh has 405 wavevectors, and a listed mode's share of the heat is that of all its equivalent wavevectors together. The modes nearest Γ also stand for the longer waves that the mesh misses, so their shares, and those of the lowest frequencies, depend on the mesh.", "Tunnelling between branches is in the conductivity, and is left out of the shares of the heat and of the medians.", "An element's sites are numbered in the order in which the structure lists them.", "Wavevectors q are in the reciprocal axes of the conventional cell.", "The values leave out spin–orbit coupling.", "The remaining notes are on the crystal's structure and ground state.", "The gap in r²SCAN is typically 20 to 30% too narrow, by our tests."], "values": {"conductivity_W_per_m_K": 3.3, "conductivity_by_axis_W_per_m_K": {"a": 3.6, "b": 3.4, "c": 2.9}, "isotopically_pure_conductivity_W_per_m_K": 3.3, "conductivity_in_100_nm_grains_W_per_m_K": 2.9, "conductivity_by_axis_within_one_100_nm_grain_W_per_m_K": {"a": 3.2, "b": 3.0, "c": 2.6}, "frequency_below_which_heat_is_carried_in_100_nm_grains_cm-1": {"50%": 89, "90%": 453}, "percent_of_heat_by_the_lowest_three_branches_in_100_nm_grains": 48, "lattice_thermal_diffusivity_mm2_per_s": 1.1, "isochoric_heat_capacity_MJ_per_m3_K": 2.93, "heat_carriers": {"median_free_path_nm": 6.5, "median_speed_km_per_s": 2.8, "median_lifetime_ps": 2.8, "percent_of_heat_capacity_that_carries_half_the_heat": 1.9}, "frequency_below_which_heat_is_carried_cm-1": {"50%": 79, "90%": 427}, "percent_of_heat_by_frequency_cm-1": {"0 to 100": 60, "100 to 200": 15, "200 to 300": 6, "300 to 400": 7, "400 to 500": 4, "500 to 600": 1, "600 to 700": 1, "over 700": 4}, "percent_of_heat_by_branch": {"1": 18, "2": 20, "3": 17, "4": 3, "5": 3, "6": 1, "7 to 60": 38}, "modes_that_carry_the_most_heat": [{"branch": 3, "at": "q = (0, 1/9, 0)", "equivalent_wavevectors": 2, "frequency_cm-1": 42, "speed_km_per_s": 6.1, "lifetime_ps": 11, "percent_of_heat": 2.1}, {"branch": 3, "at": "q = (0, 1/9, 1/5)", "equivalent_wavevectors": 4, "frequency_cm-1": 59, "speed_km_per_s": 5.7, "lifetime_ps": 6.3, "percent_of_heat": 2.0}, {"branch": 3, "at": "q = (1/9, 0, 0)", "equivalent_wavevectors": 2, "frequency_cm-1": 40, "speed_km_per_s": 5.7, "lifetime_ps": 10, "percent_of_heat": 1.8}, {"branch": 1, "at": "q = (0, 0, 1/5)", "equivalent_wavevectors": 2, "frequency_cm-1": 29, "speed_km_per_s": 3.5, "lifetime_ps": 22, "percent_of_heat": 1.7}, {"branch": 3, "at": "q = (1/9, 1/9, 0)", "equivalent_wavevectors": 4, "frequency_cm-1": 53, "speed_km_per_s": 5.5, "lifetime_ps": 6.2, "percent_of_heat": 1.7}, {"branch": 3, "at": "q = (1/9, 0, 1/5)", "equivalent_wavevectors": 4, "frequency_cm-1": 57, "speed_km_per_s": 5.2, "lifetime_ps": 6.0, "percent_of_heat": 1.6}, {"branch": 3, "at": "q = (1/9, 1/9, 1/5)", "equivalent_wavevectors": 8, "frequency_cm-1": 68, "speed_km_per_s": 4.8, "lifetime_ps": 4.0, "percent_of_heat": 1.6}, {"branch": 2, "at": "q = (1/9, 1/9, 1/5)", "equivalent_wavevectors": 8, "frequency_cm-1": 45, "speed_km_per_s": 3.3, "lifetime_ps": 8.2, "percent_of_heat": 1.6}], "heat_capacity_weighted_anharmonic_linewidth_percent_of_frequency": 3.6, "cubic_forces_at_classical_thermal_displacements_percent_of_harmonic": 19, "four_phonon_percent_of_heat_carrying_phonons_scattering": 12, "tunnelling_percent_of_conductivity": 22}, "structure": {"cell": {"a": 5.558, "b": 5.577, "c": 8.393}, "sites": [["Sr", "4a", 0.2424, 0.2456, 0], ["W", "4a", 0.2363, 0.7381, 0.2396], ["O", "4a", 0.0441, 0.032, 0.2762], ["N", "4a", 0.0088, 0.4811, 0.7685], ["N", "4a", 0.2477, 0.7599, 0.0267]], "relaxed_in": "r²SCAN", "starting_structure": "a calculated one from the Open Quantum Materials Database"}, "ground_state": {"method": "r²SCAN", "program": "dft", "energy_above_hull_meV_per_atom": 6, "magnetic_order": "none"}, "notes_on_the_results": {"notes": ["The conductivity would be 12% higher without four-phonon scattering, and unchanged in the relaxation-time approximation.", "Our own correction for the longest sound waves, which phono3py's mesh samples poorly, gives 9% of the conductivity.", "The grains' walls are taken to scatter every phonon. The conductivity in grains includes 0.72 W/(m K) of tunnelling, which was calculated again with the walls' scattering added to the modes' widths. The values by axis within one grain include tunnelling.", "Tunnelling isn't calculated again for the mean values without four-phonon scattering and with one isotope of each element, but is held at 0.72 W/(m K).", "By the fitted force constants, the lowest optical mode at Γ is 82 cm⁻¹, with 39% of its kinetic energy on O, 35% on N (23% on N2 and 12% on N1) and 22% on Sr; and the lowest mode of the waves that double the cell, at q = (0, 0, 1/2), is 64 cm⁻¹, moving the atoms mostly along a, with 64% of its kinetic energy on W and 26% on Sr. A mode can be low because its atoms are heavy, so these shares needn't show which atom is held most loosely.", "A separate calculation of its harmonic spectrum, by frozen waves, found no imaginary mode at its own wavevectors.", "The remaining notes are on the crystal's structure and ground state.", "The crystal lies 6 meV per atom above another structure of this formula, one from OQMD in space group P1."]}, "run_times": {"this_property": ["Drawing of randomly displaced supercells: 2 s on 4 vCPUs (Intel Xeon).", "r²SCAN single point, 74 runs: from 11 s (60 atoms, 6 k-points) to 68 s (100 atoms, 12 k-points) on 16 vCPUs, summing to 33 min.", "r²SCAN DFPT permittivity and Born charges with their ground state (20 atoms, 90 k-points, further k-points of its own for the field's response): 1.9 min on 16 vCPUs (Intel Xeon).", "phono3py and FourPhonon, phonon Boltzmann transport with three-phonon scattering and randomly sampled four-phonon processes, after a fit of force constants to given forces (20 atoms, 405 three-phonon q-points): 6.4 min on 16 vCPUs (AMD EPYC).", "Together these used 11 vCPU-hours."]}}